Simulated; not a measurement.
{"formula": "NdGa2", "space_group": "P6/mmm", "property": "surface energy and work function", "of": {"face": "(1 0 -1 0)", "termination": "half a plane of Nd, with Ga at 1.22 Å beneath it as cut"}, "method": {"name": "r²SCAN on a slab", "program": "our DFT code", "known_error": "In our r²SCAN tests, work functions were 0.2 eV too low on average and up to 0.7 (37 faces of 16 crystals), and five elements' mean surface energies within 21% of measurement; compounds' are untested."}, "notes": ["The surface stress is rough: in our test on one face of a metal, it went from 0.8 to 1.9 N/m with the mesh and the thickness.", "The cut leaves half of one plane on each side, and a face that ends in a whole plane can have very different values.", "The cut breaks 32.7 Nd–Ga (3.27 Å) and 5.5 Ga–Ga (2.45 Å) bonds per nm², for the two new faces together.", "The slab is bare and stoichiometric. A learned potential (PET-OMat) chose its cut and starting positions, from which r²SCAN relaxed it. A reconstruction may have been missed, and no other thickness was tried.", "The remaining notes are on the crystal's structure and ground state.", "Nd is calculated as trivalent, with its 4f electrons held in the core, so their moment and levels are left out. Its PAW file is pslibrary's, regenerated with an added f projector that was set by agreement with VASP."], "values": {"surface_energy_J_per_m2": 1.46, "work_function_eV": 2.86, "tensile_surface_stress_averaged_over_directions_N_per_m": 0.3, "outer_atoms_move_out_from_slab_middle_A": {"Nd": -0.14}}, "structure": {"cell": {"a": 4.242, "c": 4.323}, "sites": [["Nd", "1a", 0, 0, 0], ["Ga", "2d", "1/3", "2/3", 0.5]], "relaxed_in": "r²SCAN", "starting_structure": "a measured one from the Crystallography Open Database", "slab": {"atoms": 24, "thickness_A": 14.7, "surface_cell": {"a": 4.24, "b": 8.65, "gamma": 90.0}}}, "ground_state": {"method": "r²SCAN", "program": "our DFT code", "energy_above_hull_meV_per_atom": 0, "magnetic_order_without_4f_moments": "none"}, "notes_on_the_results": {"notes": ["Another cut of this face gives 1.6 J/m²."]}, "run_times": {"this_property": ["The learned potential PET-OMat, first guess at the structure, which DFT may not use (3 atoms): 6 s on 4 vCPUs (Intel Xeon).", "The learned potential PET-OMat, screening and relaxations of candidate slabs, 3 runs (at most 112 atoms): from 31 s (1 face) to 2.4 min (12 faces) on 16 vCPUs (AMD EPYC), summing to 3.5 min.", "Our DFT code, r²SCAN relaxation in a fixed cell, 4 runs (cell with vacuum): from 12 s (12 atoms, 81 k-points, 4 steps) to 44 s (18 atoms, 81 k-points, 6 steps) on 16 vCPUs (AMD EPYC), summing to 1.8 min.", "Our DFT code, r²SCAN single point, 3 runs (cell with vacuum): from 20 s (12 atoms, 169 k-points) to 35 s (24 atoms, 91 k-points) on 16 vCPUs (AMD EPYC), summing to 83 s.", "Our DFT code, r²SCAN single point, 5 runs: from 12 s (3 atoms, 2,535 k-points) to 78 s (3 atoms, 4,056 k-points) on 4 vCPUs (AMD EPYC), summing to 3.8 min.", "Together these used 2.0 vCPU-hours.", "These runs were for 4 cuts of its faces together."]}}